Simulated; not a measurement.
{"formula": "La3LuSe6", "space_group": "Pnnm", "property": "an insulator's band gap by Slater's half-occupation idea, a semilocal stand-in for GW", "method": {"name": "the DFT-1/2 method, starting from the crystal as relaxed in r²SCAN+rVV10", "program": "VASP 6.6.1; Quantum ESPRESSO 7.5 for the free atoms' tabulated potentials", "run_in": "PBEsol-1/2", "in_general": "Ferreira, Marques and Teles's method (2008) adds to PBEsol the change in an atom's potential on losing half an electron, cut off to give the widest gap. It is self-consistent, without spin–orbit coupling. Against Tran and Blaha's measured gaps (2017), ours average 0.3 eV too wide for 32 semiconductors (at worst 1.0), and too narrow for five wide-gap oxides (0.5), seven wide-gap halides (1.0), and copper(I) oxide and halides (0.9). Quantum ESPRESSO's atomic code gives that change in the potential, and VASP the levels. Our own scripts trim the change, add it to the PAW data, choose the shells and radii, and find the band edges.", "caveats": ["Its base functional and its rule for d shells were kept here partly because the alternatives overshot measured gaps further, and this crystal may have been among those compared."]}, "values": {"band_gap_in_PBEsol-1/2_in_eV": 1.76, "excess_of_the_least_direct_gap_over_the_band_gap_in_PBEsol-1/2_in_eV": 0}, "structure": {"cell": {"a": 14.684, "b": 17.66, "c": 4.166}, "sites": [["La", "4g", 0.2483, 0.1003, 0], ["La", "4g", 0.3191, 0.8492, 0], ["La", "4g", 0.4512, 0.2817, 0], ["Lu", "2a", 0, 0, 0], ["Lu", "2c", 0, 0.5, 0], ["Se", "4g", 0.1039, 0.2458, 0], ["Se", "4g", 0.1248, 0.89, 0], ["Se", "4g", 0.1865, 0.71, 0], ["Se", "4g", 0.187, 0.4772, 0], ["Se", "4g", 0.4091, 0.5774, 0], ["Se", "4g", 0.4767, 0.1046, 0]], "relaxed_in": "r²SCAN+rVV10", "starting_structure": "a measured one from the Crystallography Open Database"}, "notes_on_the_results": {"notes": ["Band gap in PBEsol-1/2, by VASP, on the structure that r²SCAN+rVV10 gave: 1.76 eV, direct, at Γ.", "In plain PBEsol, the valence top's projection on the atoms' orbitals is 87% Se p. Half an electron was taken from Se 4p.", "The radius was scanned on a coarser k-mesh, where plain PBEsol gives a gap of 0.31 eV. With Se 4p's potential cut off at 1.66, 1.94 and 2.27 Å, the gap is 1.54, 1.75 and 1.63 eV, so 1.99 Å was taken, at the peak of a curve through those.", "With the correction, the projection is 90% Se p at the valence top, and 63% La d, 14% Lu d and 11% Se d at the conduction bottom.", "Band gap in r²SCAN+rVV10 itself, by our DFT code in the ground state: 0.68 eV, direct, at Γ."]}, "run_times": {"this_calculation": ["VASP, PBEsol-1/2 ground state and band-edge search, with the coarser runs that choose the correction (40 atoms, 16 k-points): 1.8 h on 60 vCPUs (AMD EPYC)."]}}